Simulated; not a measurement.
{"formula": "C30H24Cl6N4O8Zn2", "space_group": "P-1", "property": "Bader charges", "method": {"name": "r²SCAN+rVV10, with Bader's analysis of the density", "program": "our DFT code", "known_error": "In our tests on over 100 crystals, our DFT code's and VASP's mean charges of an element differed by 0.01 e in the median, and by about 0.3 e at most, in perchlorates, where our DFT code's match a calculation with all the electrons."}, "notes": ["Sites are numbered by element in the order of the structure's list, and are given only where an element's atoms differ by 0.05 e or more.", "A Bader charge is not an oxidation state: in a salt it's usually smaller, and in an alloy it also counts how the atoms share the space.", "Our own script averages the atoms' charges, and gives any maximum of the density on a bond between two like atoms of a non-metal or metalloid to those atoms.", "The remaining notes are on the crystal's structure and ground state.", "The gap in r²SCAN+rVV10 is typically 20 to 30% too narrow, by our tests."], "values": {"mean_charges_e": {"N": -1.33, "H": 0.08, "Zn": 1.39, "C": 0.4, "O": -1.26, "Cl": -0.24}, "charges_of_unlike_sites_e": {"H1": 0.09, "H2": 0.11, "H3": 0.11, "H4": 0.05, "H5": 0.06, "H6": 0.09, "H7": 0.07, "H8": 0.04, "H9": 0.08, "H10": 0.06, "H11": 0.09, "H12": 0.13, "C1": 1.74, "C2": 1.49, "C3": 0.31, "C4": -0.01, "C5": 0.53, "C6": 0.1, "C7": -0.01, "C8": 0.33, "C9": 0.84, "C10": 0.09, "C11": 0.53, "C12": 0.0, "C13": 0.05, "C14": -0.02, "C15": 0.05}, "mean_basin_volumes_Å3": {"N": 12.1, "H": 6.2, "Zn": 10.2, "C": 9.0, "O": 15.5, "Cl": 29.8}}, "structure": {"cell": {"a": 8.113, "b": 10.37, "c": 10.934, "alpha": 70.48, "beta": 78.1, "gamma": 72.79}, "sites": [["N", "2i", 0.1811, 0.3904, 0.0478], ["N", "2i", 0.2666, 0.7424, 0.5568], ["H", "2i", 0.0336, 0.2468, 0.0768], ["H", "2i", 0.0761, 0.9015, 0.4605], ["H", "2i", 0.1777, 0.4787, 0.1903], ["H", "2i", 0.0784, 0.3457, 0.9105], ["H", "2i", 0.2446, 0.2078, -0.0114], ["H", "2i", 0.2254, 0.089, 0.4195], ["H", "2i", 0.2259, 0.5429, 0.8704], ["H", "2i", 0.3218, 0.5424, 0.0029], ["H", "2i", 0.3522, 0.2331, 0.3938], ["H", "2i", 0.412, 0.4084, 0.9225], ["H", "2i", 0.3624, 0.9754, 0.1425], ["H", "2i", 0.4747, 0.595, 0.6422], ["Zn", "2i", 0.1183, 0.5978, 0.5945], ["C", "2i", 0.0663, 0.3231, 0.6227], ["C", "2i", 0.1298, 0.4018, 0.1677], ["C", "2i", 0.1306, 0.2915, 0.0038], ["C", "2i", 0.2165, 0.2381, 0.6978], ["C", "2i", 0.2014, 0.8778, 0.4938], ["C", "2i", 0.2402, 0.0942, 0.7621], ["C", "2i", 0.288, 0.9817, 0.4696], ["C", "2i", 0.2919, 0.4759, 0.9557], ["C", "2i", 0.3421, 0.3112, 0.6942], ["C", "2i", 0.3908, 0.0171, 0.8207], ["C", "2i", 0.4244, 0.7063, 0.5956], ["C", "2i", 0.4516, 0.9463, 0.5114], ["C", "2i", 0.4953, 0.227, 0.7519], ["C", "2i", 0.4803, 0.196, 0.4254], ["C", "2i", 0.5192, 0.0842, 0.8139], ["O", "2i", 0.0317, 0.3336, 0.2503], ["O", "2i", 0.0193, 0.5614, 0.3573], ["O", "2i", 0.0391, 0.2767, 0.5376], ["O", "2i", 0.3247, 0.4448, 0.64], ["Cl", "2i", 0.0788, 0.0104, 0.7757], ["Cl", "2i", 0.3433, 0.6906, 0.258], ["Cl", "2i", 0.4233, 0.8382, 0.9005]], "relaxed_in": "r²SCAN+rVV10", "starting_structure": "a measured one from the Crystallography Open Database"}, "ground_state": {"method": "r²SCAN+rVV10", "program": "our DFT code", "energy_above_hull_meV_per_atom": 296, "magnetic_order": "none"}, "notes_on_the_results": {"notes": ["The basins leave out 4% of the cell, where the density is under 0.001 electrons per bohr³.", "The remaining notes are on the crystal's structure and ground state.", "Its volume ends 7% smaller than in the measured structure from which it began. The calculation leaves out thermal and zero-point expansion."]}, "run_times": {"this_property": ["Our DFT code, r²SCAN+rVV10 single point with Bader charges (74 atoms, 60 k-points): 70 s on 16 vCPUs (AMD EPYC)."]}}